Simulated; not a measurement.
{"capacitor": "A film of wurtzite AlN (0001), 8 cation planes thick, at the polar bulk's lattice, between Pt(111) electrodes, with 1/3 N removed and 1/3 O added for each outermost cation at the top face", "model": "It's a periodic stack at 0 K, which starts as one domain with abrupt, coherent interfaces, though the search may move their outermost anions. One slab of the electrode joins the film's top to the next image's bottom, which shorts the capacitor. The cell's area is 25.0 Å², each plane has 3 of the film's cations, and the electrodes are strained onto it. Unless a change is named, the film starts stoichiometric, in whole bilayers. Polarisation is counted from the flat, layered form's, so it points to the metal-polar face.", "method": "Plane-wave PAW DFT in VASP 6.6.1 at 520 eV, with 6 irreducible k-points, Gaussian smearing of 0.15 eV and no spin. For each face the learned potential PET-MAD proposed structures, from a basin-hopping search of the registry and the outermost atoms' places, at one orientation of the electrode. Where it found several low ones, they were ranked by three DFT steps each, in a film of 6 cation planes whose middle was held as in the bulk. The whole stack's atoms and its third cell vector were then relaxed in r²SCAN+rVV10, with PET-MAD proposing the steps. Every other method is a single point on that structure. A barrier is the distance from the Fermi level to the film's band edge, extrapolated to its outermost cations along the straight line of the electrostatic potential at its middle's atoms, whose slope is the field. In a polar (001) fluorite that line is fitted with a tail from each face, which falls to 31% a plane, so its field is the one that the middle would have without the faces' distortions. r²SCAN+rVV10's edges are those of a crystal that repeats the film's middle, on a Γ-centred mesh and without spin–orbit coupling. Each other method's edges are those, moved by its difference from r²SCAN+rVV10 in the bulk. r²SCAN+rVV10, PBEsol, LDA and RPBE, whose gaps are too small, are each self-consistent in the whole stack, as is TASK, whose gap is wider. The values with HSE06's edges keep r²SCAN+rVV10's potential and Fermi level in the stack. The polarisation is the Berry phase of the crystal that repeats the middle, and the displacement field adds the electrons' response to the film's field, by PBEsol's optical permittivity. A layer's offset is null where it lacks a fifth or more of the bulk's anions. A contact is a pair within 1.2 times the sum of its covalent radii, and isn't a bond where anions lie between two metals.", "known_errors": "These ideal interfaces miss our marks against measured ones, which are rough, oxidised and full of defects. Our 52 barriers with HSE06's edges are a mean of 0.6 eV (28%) off, counting three that we couldn't calculate as wholly wrong, and their changes between electrodes 0.47 eV (94%), with 71% of signs right. In GaN the Fermi level always came out too near the valence band, by up to 1.2 eV. In our own tests, HSE06 in the whole stack differed from its edges alone by a mean of 0.15 eV, and by up to 0.7 (25%). An electrode twice as thick moved two stacks' barriers by up to 0.07 eV (3%), and Quantum ESPRESSO matched VASP's PBEsol barriers to a mean of 0.01 eV (under 1%). The barriers' changes on switching also miss our mark. Eight are a mean of 0.7 eV (130%) from measured ones, which is worse than guessing no change. SrRuO₃'s screening length on BaTiO₃ is 2.1 and 3.4 times two measured ones. An electrode twice as thick moved two stacks' changes by 0.05 eV (14 and 10%). The four built-in voltages that we checked against measurements were a mean of 1.3 V (about 190%) off, and two had the wrong sign. These energies have no measured values to be checked against. Faces of nearly the same energy can have very different barriers, and the search can miss a lower one. Between HfO₂, Hf₀.₅Zr₀.₅O₂ and ZrO₂ on one electrode, beyond the usual shift between those films, 30% of the barriers differed by over 0.25 eV (14% of their mean), and the worst by 2.5 eV, which can reverse the change on switching. So such a difference may come from the face that was found, and not from the film or electrode.", "numerical_checks": {"polarised_upwards": "The relaxation took 7 DFT points, and left a largest force of 0.027 eV/Å. A single point with spin ended with no moment over 0.05 µB. A finer k-mesh moves PBEsol's barriers by up to 0.023 eV (0.5% of its gap), and the voltage across the film from -0.722 to -0.746 V (by 3%).", "polarised_downwards": "The relaxation took 10 DFT points, and left a largest force of 0.021 eV/Å. A single point with spin ended with no moment over 0.05 µB. A finer k-mesh moves PBEsol's barriers by up to 0.030 eV (0.7% of its gap), and the voltage across the film from -0.110 to -0.131 V (by 19%)."}, "doubts": ["Some of these results are doubtful; see the notes after them."], "the_film's_bulk": {"lattice": "stress-free", "atoms_in_its_cell": 4, "that_cell's_r²SCAN+rVV10_edges_A": [3.101, 3.101, 4.968], "angles_deg": [90.0, 90.0, 120.0], "gaps_eV": {"r²SCAN+rVV10": 4.93, "PBEsol": 4.22, "LDA": 4.32, "RPBE": 4.34, "TASK": 6.01, "HSE06": 5.67}, "the_polar_phase's_r²SCAN+rVV10_polarisation_across_the_film_uC_per_cm2": 135.2, "its_PBEsol_optical_permittivity": 4.7}, "the_electrodes": {"crystal": "fcc Pt", "face": "Pt(111)", "r²SCAN+rVV10_bulk_a_b_c_A": [3.935, 3.935, 3.935], "principal_strains_to_fit_the_film_percent": [-3.5, -3.5], "atomic_planes": 5, "atoms_in_its_first_plane": {"Pt": 4}}, "on_switching": {"about": "Each polarity has its own lowest interfaces, so these include any change in their bonding or registry, which a real electrode may not follow. The effective screening length is ε₀ times the barrier's change over the displacement field's, and is negative where that bonding outweighs the imperfect screening.", "the_bottom_electrode": {"electron_barrier_with_the_polarisation_pointing_away_less_towards_it_eV": {"r²SCAN+rVV10": -0.03, "PBEsol": -0.02, "LDA": 0.02, "RPBE": -0.02, "TASK": -0.05, "the_methods_agree_in_sign": "too close to tell", "PBEsol_on_a_finer_k-mesh": -0.05}, "r²SCAN+rVV10_effective_screening_length_A": -0.001}, "the_top_electrode": {"electron_barrier_with_the_polarisation_pointing_away_less_towards_it_eV": {"r²SCAN+rVV10": 0.72, "PBEsol": 0.63, "LDA": 0.68, "RPBE": 0.65, "TASK": 0.8, "the_methods_agree_in_sign": "yes", "PBEsol_on_a_finer_k-mesh": 0.66}, "r²SCAN+rVV10_effective_screening_length_A": 0.024}, "built-in_voltage_as_the_top's_electron_barrier_less_the_bottom's_interpolated_to_no_displacement_field_V": {"r²SCAN+rVV10": -0.47, "PBEsol": -0.42, "LDA": -0.43, "RPBE": -0.43, "TASK": -0.52, "the_methods_agree_in_sign": "yes"}, "mean_of_the_two_electron_barriers_upwards_less_downwards_eV": {"r²SCAN+rVV10": -0.37, "PBEsol": -0.33, "LDA": -0.33, "RPBE": -0.33, "TASK": -0.42, "the_methods_agree_in_sign": "yes"}, "energy_polarised_upwards_less_downwards_J_per_m2": {"r²SCAN+rVV10": 0.27, "PBEsol": 0.18, "LDA": 0.16, "RPBE": 0.36, "the_methods_agree_in_sign": "yes", "PBEsol_on_a_finer_k-mesh": 0.2}, "r²SCAN+rVV10_voltage_on_the_top_electrode_that_would_make_both_equally_stable_to_first_order_V": -0.1}, "what_the_change_does": {"about": "These are against the same capacitor with no change. The changed face was searched afresh, so they include any change in its reconstruction or registry, which can outweigh a small change's own effect. The N goes to N₂ and the O comes from O₂ at 0 K, with no zero-point energy or correction of the molecule's binding.", "without_the_change": "It stays polar, with 100% of the bulk's polarisation across its middle.", "polarised_upwards": {"outcome": "It stays polar, with 98% of the bulk's polarisation across its middle.", "shift_of_the_top's_electron_barrier_eV": {"r²SCAN+rVV10": -0.8, "PBEsol": -0.7, "LDA": -0.72, "RPBE": -0.72, "TASK": -0.9, "the_methods_agree_in_sign": "yes"}, "energy_of_the_change_eV_for_each_atom_replaced": {"r²SCAN+rVV10": -3.21, "PBEsol": -3.15, "LDA": -3.23, "RPBE": -3.11, "the_methods_agree_in_sign": "yes", "PBEsol_on_a_finer_k-mesh": -3.14}}, "polarised_downwards": {"outcome": "It stays polar, with 100% of the bulk's polarisation across its middle.", "shift_of_the_top's_electron_barrier_eV": {"r²SCAN+rVV10": -0.1, "PBEsol": -0.1, "LDA": -0.1, "RPBE": -0.09, "TASK": -0.09, "the_methods_agree_in_sign": "yes"}, "energy_of_the_change_eV_for_each_atom_replaced": {"r²SCAN+rVV10": -3.64, "PBEsol": -3.43, "LDA": -3.48, "RPBE": -3.67, "the_methods_agree_in_sign": "yes", "PBEsol_on_a_finer_k-mesh": -3.45}}}, "polarised_upwards": {"outcome": "It stays polar, with 98% of the bulk's polarisation across its middle.", "between_the_outermost_cation_planes_A": 17.53, "barriers_at_the_bottom_and_top_eV": {"HSE06's edges on r²SCAN+rVV10's line-up": {"for_electrons": [3.57, 2.76], "for_holes": [2.07, 2.88]}, "r²SCAN+rVV10": {"for_electrons": [3.48, 2.67], "for_holes": [1.42, 2.23]}, "PBEsol": {"for_electrons": [2.97, 2.24], "for_holes": [1.23, 1.95]}, "LDA": {"for_electrons": [3.08, 2.31], "for_holes": [1.21, 1.98]}, "RPBE": {"for_electrons": [3.04, 2.29], "for_holes": [1.28, 2.02]}, "TASK": {"for_electrons": [4.38, 3.5], "for_holes": [1.6, 2.49]}, "PBEsol_on_a_finer_k-mesh": {"for_electrons": [2.97, 2.22], "for_holes": [1.23, 1.97]}}, "upward_field_in_the_film_MV_per_cm": {"r²SCAN+rVV10": -4.6, "PBEsol": -4.1, "LDA": -4.4, "RPBE": -4.2, "TASK": -5.1}, "r²SCAN+rVV10_in_the_middle": {"upward_polarisation_of_its_structure_at_no_field_uC_per_cm2": 133.0, "upward_displacement_field_uC_per_cm2": 131.1, "strain_across_the_film_percent": -0.1}, "r²SCAN+rVV10_cation_planes_from_the_bottom": {"height_A": [0.0, 2.49, 4.97, 7.45, 9.93, 12.41, 14.89, 17.53], "cations'_offset_above_their_layer's_anions_A": [0.5, 0.57, 0.58, 0.58, 0.58, 0.58, 0.57, null], "that_offset_in_the_bulk_A": [0.59, 0.59, 0.59, 0.59, 0.59, 0.59, 0.59, 0.59], "states_at_the_Fermi_level_per_eV_and_cation": [0.006, 0.0011, 0.00011, 1.4e-05, 2.5e-05, 0.00015, 0.0023, 0.012], "cations'_mean_Bader_charge_e": [2.4, 2.4, 2.4, 2.4, 2.4, 2.4, 2.4, 2.35]}, "r²SCAN+rVV10_interfaces": {"bottom": {"outermost_cations_to_the_electrode's_first_plane_A": 2.63, "that_plane's_buckling_A": 0.33, "outermost_non-metals'_heights_beyond_those_cations_A": {"N": [0.49, 0.49, 0.52]}, "contacts_from_the_film_to_the_electrode": [{"pair": "N–Pt", "per_nm2": 12.0, "shortest_and_mean_A": [2.17, 2.18]}, {"pair": "Al–Pt", "per_nm2": 28.0, "shortest_and_mean_A": [2.76, 3.0]}], "Bader_charge_of_the_electrode's_nearer_half_e_per_nm2": 1.21, "outermost_non-metals'_mean_Bader_charges_e": {"N": -1.95}, "search": "PET-MAD relaxed 192 structures, and DFT tried 2. In J/m² over the chosen one they had 0.00, 0.04 in r²SCAN+rVV10, roughly, and 0.00, 0.05 on PET-MAD."}, "top": {"outermost_cations_to_the_electrode's_first_plane_A": 2.22, "that_plane's_buckling_A": 0.19, "outermost_non-metals'_heights_beyond_those_cations_A": {"N": [-0.75, -0.75], "O": [-0.8]}, "contacts_from_the_film_to_the_electrode": [{"pair": "Al–Pt", "per_nm2": 28.0, "shortest_and_mean_A": [2.4, 2.62]}], "Bader_charge_of_the_electrode's_nearer_half_e_per_nm2": -9.18, "outermost_non-metals'_mean_Bader_charges_e": {"N": -2.36, "O": -1.73}, "search": "Of 192 structures relaxed on PET-MAD, no other was distinct and low enough to try in DFT."}}, "r²SCAN+rVV10_structure": {"formula": "N23Al24O1Pt20", "cell_A": [[0.0, 5.371, 0.0], [-4.651, 2.685, 0.0], [0.58, -2.54, 32.119]], "atoms_x_y_z_A": "Pt -1.80 5.86 -5.16; Pt -4.18 4.50 -5.11; Pt -1.80 3.20 -4.99; Pt -4.09 7.20 -4.98; Pt -2.99 5.19 -2.87; Pt -0.77 1.11 -2.58; Pt -3.02 2.62 -2.55; Pt -0.58 3.78 -2.54; N -1.41 6.11 -0.52; N -3.01 3.33 -0.49; N -4.61 6.11 -0.49; Al -3.01 5.18 -0.11; Al -4.56 7.87 0.06; Al -1.46 2.50 0.06; N -3.01 5.19 1.85; N -4.56 7.87 1.95; N -1.46 2.50 1.95; Al -1.47 6.07 2.49; Al -3.01 3.41 2.49; Al -4.55 6.07 2.49; N -3.01 3.40 4.39; N -4.56 6.07 4.39; N -1.47 6.07 4.40; Al -4.56 7.87 4.96; Al -1.46 2.50 4.96; Al -3.02 5.18 4.98; N -4.57 7.87 6.87; N -1.47 2.50 6.87; N -3.02 5.18 6.88; Al -1.46 6.08 7.45; Al -3.02 3.39 7.45; Al -4.57 6.08 7.45; N -1.46 6.08 9.36; N -3.02 3.39 9.36; N -4.57 6.08 9.36; Al -4.57 7.87 9.93; Al -1.46 2.50 9.93; Al -3.02 5.18 9.93; N -4.56 7.87 11.84; N -1.46 2.50 11.84; N -3.02 5.18 11.84; Al -1.46 6.08 12.41; Al -3.01 3.39 12.41; Al -4.57 6.08 12.42; N -3.01 3.40 14.31; N -1.47 6.07 14.32; N -4.56 6.08 14.32; Al -3.01 5.18 14.86; Al -4.56 7.88 14.90; Al -1.47 2.49 14.91; O -3.03 5.20 16.73; N -4.54 7.87 16.78; N -1.45 2.48 16.78; Al -4.60 6.10 17.43; Al -1.40 6.09 17.58; Al -2.99 3.34 17.58; Pt -2.06 4.65 19.63; Pt -2.10 1.96 19.77; Pt -4.41 3.34 19.77; Pt -4.40 6.00 19.83; Pt -1.24 3.26 22.21; Pt -1.26 5.94 22.24; Pt -3.58 7.29 22.24; Pt -3.57 4.59 22.26; Pt -0.07 4.00 24.62; Pt -2.40 2.65 24.62; Pt -2.41 5.34 24.69; Pt -0.08 1.31 24.70"}}, "polarised_downwards": {"outcome": "It stays polar, with 100% of the bulk's polarisation across its middle.", "between_the_outermost_cation_planes_A": 17.44, "barriers_at_the_bottom_and_top_eV": {"HSE06's edges on r²SCAN+rVV10's line-up": {"for_electrons": [3.61, 3.48], "for_holes": [2.07, 2.2]}, "r²SCAN+rVV10": {"for_electrons": [3.51, 3.39], "for_holes": [1.42, 1.55]}, "PBEsol": {"for_electrons": [2.99, 2.88], "for_holes": [1.24, 1.35]}, "LDA": {"for_electrons": [3.07, 2.99], "for_holes": [1.26, 1.34]}, "RPBE": {"for_electrons": [3.05, 2.94], "for_holes": [1.29, 1.4]}, "TASK": {"for_electrons": [4.43, 4.3], "for_holes": [1.58, 1.72]}, "PBEsol_on_a_finer_k-mesh": {"for_electrons": [3.02, 2.88], "for_holes": [1.21, 1.34]}}, "upward_field_in_the_film_MV_per_cm": {"r²SCAN+rVV10": -0.7, "PBEsol": -0.6, "LDA": -0.5, "RPBE": -0.6, "TASK": -0.8}, "r²SCAN+rVV10_in_the_middle": {"upward_polarisation_of_its_structure_at_no_field_uC_per_cm2": -135.5, "upward_displacement_field_uC_per_cm2": -135.8, "strain_across_the_film_percent": 0.0}, "r²SCAN+rVV10_cation_planes_from_the_bottom": {"height_A": [0.0, 2.53, 5.02, 7.5, 9.99, 12.47, 14.95, 17.44], "cations'_offset_above_their_layer's_anions_A": [-0.63, -0.59, -0.59, -0.59, -0.59, -0.59, -0.59, null], "that_offset_in_the_bulk_A": [-0.59, -0.59, -0.59, -0.59, -0.59, -0.59, -0.59, -0.59], "states_at_the_Fermi_level_per_eV_and_cation": [0.01, 0.0049, 0.00057, 0.00011, 2.9e-05, 0.0001, 0.00098, 0.0048], "cations'_mean_Bader_charge_e": [2.35, 2.4, 2.4, 2.4, 2.4, 2.4, 2.4, 2.41]}, "r²SCAN+rVV10_interfaces": {"bottom": {"outermost_cations_to_the_electrode's_first_plane_A": 2.35, "that_plane's_buckling_A": 0.11, "outermost_non-metals'_heights_beyond_those_cations_A": {"N": [-0.64, -0.63, -0.62]}, "contacts_from_the_film_to_the_electrode": [{"pair": "Al–Pt", "per_nm2": 28.0, "shortest_and_mean_A": [2.48, 2.74]}], "Bader_charge_of_the_electrode's_nearer_half_e_per_nm2": -6.91, "outermost_non-metals'_mean_Bader_charges_e": {"N": -2.35}, "search": "PET-MAD relaxed 192 structures, and DFT tried 2. In J/m² over the chosen one they had 0.00, 0.01 in r²SCAN+rVV10, roughly, and 0.00, 0.01 on PET-MAD."}, "top": {"outermost_cations_to_the_electrode's_first_plane_A": 2.8, "that_plane's_buckling_A": 0.36, "outermost_non-metals'_heights_beyond_those_cations_A": {"N": [0.53, 0.53], "O": [0.25]}, "contacts_from_the_film_to_the_electrode": [{"pair": "N–Pt", "per_nm2": 8.0, "shortest_and_mean_A": [2.18, 2.18]}, {"pair": "Al–Pt", "per_nm2": 12.0, "shortest_and_mean_A": [2.92, 2.94]}], "Bader_charge_of_the_electrode's_nearer_half_e_per_nm2": 0.41, "outermost_non-metals'_mean_Bader_charges_e": {"N": -1.99, "O": -1.68}, "search": "Of 192 structures relaxed on PET-MAD, no other was distinct and low enough to try in DFT."}}, "r²SCAN+rVV10_structure": {"formula": "N23Al24O1Pt20", "cell_A": [[0.0, 5.371, 0.0], [-4.651, 2.685, 0.0], [-1.522, -2.469, 32.298]], "atoms_x_y_z_A": "Pt -1.99 5.10 -7.32; Pt -4.33 3.76 -7.31; Pt -2.00 2.42 -7.16; Pt -4.32 6.44 -7.14; Pt -0.86 5.86 -4.87; Pt -3.18 4.52 -4.86; Pt -0.87 3.18 -4.79; Pt -3.19 7.20 -4.77; Pt -0.01 1.75 -2.42; Pt -2.36 3.09 -2.35; Pt -2.32 5.77 -2.34; Pt -0.02 4.42 -2.31; Al -3.16 1.93 -0.03; Al -1.59 4.62 -0.02; Al -0.05 1.93 0.05; N -1.61 2.83 0.62; N -3.15 5.52 0.63; N -0.05 0.14 0.64; Al -0.05 0.14 2.53; Al -3.15 5.52 2.53; Al -1.61 2.83 2.53; N -0.05 1.94 3.12; N -3.15 1.93 3.13; N -1.60 4.62 3.13; Al -0.05 1.94 5.01; Al -3.15 1.94 5.02; Al -1.60 4.62 5.02; N -0.05 0.15 5.61; N -3.15 5.52 5.61; N -1.60 2.83 5.61; Al -0.05 0.15 7.50; Al -3.15 5.52 7.50; Al -1.60 2.83 7.50; N -3.15 1.94 8.09; N -1.60 4.62 8.09; N -0.05 1.94 8.09; Al -3.15 1.94 9.99; Al -1.60 4.62 9.99; Al -0.05 1.94 9.99; N -3.15 5.52 10.57; N -0.05 0.15 10.58; N -1.60 2.83 10.58; Al -3.16 5.51 12.46; Al -0.05 0.15 12.47; Al -1.60 2.83 12.47; N -3.15 1.93 13.05; N -1.61 4.62 13.05; N -0.05 1.94 13.07; Al -3.16 1.92 14.95; Al -1.61 4.62 14.95; Al -0.04 1.94 14.97; N -0.06 0.13 15.52; N -1.61 2.83 15.52; N -3.14 5.52 15.58; Al -0.06 0.13 17.41; Al -1.61 2.82 17.41; Al -3.15 5.51 17.52; O -0.07 1.92 17.70; N -3.17 1.98 17.98; N -1.57 4.58 17.98; Pt -3.45 2.54 20.06; Pt -1.22 4.04 20.07; Pt -3.52 5.29 20.41; Pt -1.14 1.29 20.43; Pt -2.36 3.29 22.52; Pt -0.04 4.63 22.53; Pt -2.35 5.98 22.80; Pt -0.03 1.95 22.81"}}, "notes_on_the_results": {"doubts": ["With the film polarised upwards, the bottom electrode's planes 1 and 2, counted from the film, slid over the next by up to 0.8 Å, out of its crystal's stacking.", "With the film polarised upwards, the top electrode's plane 2, counted from the film, slid over the next by 0.7 Å, out of its crystal's stacking.", "With the film polarised downwards, the bottom electrode's plane 2, counted from the film, slid over the next by 0.7 Å, out of its crystal's stacking.", "With the film polarised downwards, the top electrode's planes 1 and 2, counted from the film, slid over the next by up to 0.8 Å, out of its crystal's stacking.", "In the capacitor that it's compared with, the bottom electrode's planes 1 and 2, counted from the film, slid over the next by up to 0.8 Å, out of its crystal's stacking.", "In the capacitor that it's compared with, the top electrode's plane 2, counted from the film, slid over the next by 0.7 Å, out of its crystal's stacking."]}, "run_times": ["r²SCAN+rVV10 relaxation of the film's bulk crystal in VASP (4 atoms): 126 s on 32 vCPUs (AMD EPYC).", "r²SCAN+rVV10, PBEsol, LDA, RPBE, TASK band edges of the film's bulk crystal in VASP (4 atoms): 22 s on 32 vCPUs (AMD EPYC).", "HSE06 band edges of the film's bulk crystal in VASP (4 atoms): 49 s on 32 vCPUs (AMD EPYC).", "r²SCAN+rVV10 Berry phases and PBEsol optical permittivity of the film's bulk crystal in VASP (4 atoms): 206 s on 32 vCPUs (Intel Xeon).", "r²SCAN+rVV10 relaxation of an electrode's bulk crystal in VASP (4 atoms): 309 s on 16 vCPUs (AMD EPYC).", "r²SCAN+rVV10 relaxation and single points of a molecule in VASP, 2 runs (2 atoms): 178 to 313 s each on 16 vCPUs (AMD EPYC).", "search for an interface's structure with the learned potential PET-MAD, 4 runs (44 atoms): 205 to 325 s each on 32 vCPUs (AMD EPYC, Intel Xeon).", "first relaxation of a capacitor with the learned potential PET-MAD, 6 runs (56 to 68 atoms): 11 to 21 s each on 8 vCPUs (AMD EPYC, Intel Xeon).", "r²SCAN+rVV10 relaxation of a capacitor in VASP, with steps from PET-MAD, 6 runs (56 to 68 atoms): 505 to 2,063 s each on 32 vCPUs (AMD EPYC, Intel Xeon).", "r²SCAN+rVV10 single point of a capacitor in VASP, with Bader charges by critic2, 3 runs (68 atoms): 175 to 333 s each on 32 vCPUs (AMD EPYC).", "PBEsol, LDA, RPBE single points of a capacitor in VASP, 3 runs (68 atoms): 173 to 336 s each on 32 vCPUs (AMD EPYC).", "PBEsol single point of a capacitor in VASP, 3 runs (68 atoms): 263 to 287 s each on 32 vCPUs (AMD EPYC, Intel Xeon).", "r²SCAN+rVV10 single point of a capacitor with spin in VASP, 3 runs (68 atoms): 579 to 714 s each on 32 vCPUs (AMD EPYC).", "TASK single point of a capacitor in VASP, 3 runs (68 atoms): 222 to 286 s each on 32 vCPUs (AMD EPYC, Intel Xeon).", "r²SCAN+rVV10 band edges and Berry phase of a crystal that repeats the film's middle in VASP, 3 runs (4 atoms): 38 to 57 s each on 32 vCPUs (AMD EPYC)."]}